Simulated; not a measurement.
{"material": "amorphous Al₀.₈Er₀.₂O₁.₅ on Si", "family": "amorphous insulators on silicon, germanium and other cubic channels", "design": {"channel": "Si", "host": "Al", "guest": "Er", "share": 0.2, "nitrogen": 0}, "what": "one cell of amorphous Al₀.₈Er₀.₂O₁.₅", "formula": "Al37Er9O69", "method": "Quenched from the melt with the learned potential PET-MAD, which also gave the vibrations, and relaxed with its cell in r²SCAN (our DFT code). The gap with vibrations is from one snapshot, so its difference from the gap at rest is noisy. A gap is at Γ. It passes over one filled level for every 20 anions, and up to as many empty ones that are spread over fewer than ten atoms. Our DFT code is version 0.2.0, and VASP is version 6.6.1, in our patched build r10. PET-MAD gives forces in two ways, as the gradient of its energy and by a quicker direct prediction, which needn't agree with it. This cell was quenched with the gradient, and the glasses in the method's own check against measurements with the direct forces. The optical permittivity is from r²SCAN in VASP.", "check_against_measurements": {"summary": "This method failed its check, against internal photoemission from one group on 12 channels and photoemission from seven groups on silicon. Between channels, a change in the insulator's conduction edge over the channel's valence edge was 0.68 eV off (root mean square), where 0.5 was allowed and predicting no change gives 0.70. A change of insulator was 0.69 eV off for electrons, against 0.64, and 0.87 for holes, against 0.92. Without silica, both were about twice as far off as predicting no change. Against internal photoemission, the conduction edges of insulators other than silica lay 0.5 eV too low on silicon, on average, and 0.5 eV too high on germanium. Barriers for holes were 0.7 eV too high on average, and Al₂O₃'s and HfO₂'s on silicon 0.9 to 2.3 eV too high. Nine of the alloy channels weren't compared, SiGe among them. The channel's gap, which the barrier for electrons subtracts, is unchecked, as are the density, the permittivity and the bonds.", "properties": {}}, "known_limit": "Where our DFT code holds a lanthanide's 4f shell in the core, it uses pslibrary's PAW files with an added f projector. That projector was set by agreement with VASP, so a repeat in VASP isn't wholly independent.", "caveats": ["The learned potential treated Er as Y. DFT has Er with its 4f shell in the core, so the edges leave out any 4f levels.", "By our own rule, a cell is partly crystallised if its cations' strongest Bragg peak is over half a perfect crystal's. Glassy ones have 0.15 to 0.4 of it, and some lie between.", "The hybrid's gaps of these glasses can miss those of real films by about 2 eV either way. Silica's is 9.9 eV against a measured 8.9 (Afanas'ev and Stesmans, 2000)."], "quench_ps": 13.8, "partly_crystallised": false, "density_g_cm3": 4.327, "optical_permittivity_zz": 2.897, "gap_ev": {"r2scan": 4.325, "hse06": 5.384, "dielectric_dependent_pbe0": 7.042, "dielectric_dependent_pbe0_with_vibrations": 6.63}, "cations": {"Al": {"anions_around": 4.432, "median_bond_angstrom": 1.797}, "Er": {"anions_around": 6.889, "median_bond_angstrom": 2.291}}, "largest_force_left_ev_angstrom": 0.157, "structure_from_learned_potential": {"lattice_angstrom": [[11.227, 0.0, 0.0], [0.0, 11.227, 0.0], [0.0, 0.0, 11.227]], "sites_fractional": [["O", 0.4485, 0.9508, 0.9866], ["O", 0.9725, 0.4329, 0.1703], ["O", 0.8964, 0.5415, 0.3714], ["O", 0.4111, 0.7663, 0.1152], ["Al", 0.2107, 0.1519, 0.8923], ["Al", 0.9091, 0.4595, 0.0184], ["Al", 0.5313, 0.5812, 0.858], ["Al", 0.8755, 0.6021, 0.5155], ["O", 0.2485, 0.0794, 0.4256], ["Er", 0.7563, 0.4886, 0.2342], ["O", 0.9778, 0.9733, 0.8611], ["Al", 0.7513, 0.7427, 0.1169], ["Er", 0.5198, 0.6282, 0.5369], ["O", 0.0093, 0.6859, 0.5519], ["Al", 0.9593, 0.1578, 0.8984], ["Al", 0.4879, 0.6719, 0.2171], ["Al", 0.1178, 0.9028, 0.8286], ["O", 0.9037, 0.7457, 0.7712], ["O", 0.0014, 0.5397, 0.9136], ["Al", 0.8743, 0.2423, 0.376], ["O", 0.4206, 0.5322, 0.2084], ["Al", 0.8973, 0.9471, 0.2896], ["O", 0.3785, 0.1149, 0.1744], ["Al", 0.1181, 0.0312, 0.1351], ["O", 0.1413, 0.1477, 0.2438], ["O", 0.7622, 0.4135, 0.0484], ["Al", 0.8546, 0.317, 0.6541], ["Er", 0.3798, 0.4267, 0.029], ["O", 0.9787, 0.9657, 0.1453], ["O", 0.5531, 0.444, 0.9205], ["O", 0.6055, 0.4518, 0.5217], ["O", 0.0043, 0.3536, 0.6555], ["O", 0.0913, 0.1608, 0.7839], ["Al", 0.978, 0.8097, 0.6425], ["O", 0.0896, 0.924, 0.6727], ["O", 0.5838, 0.7159, 0.9232], ["O", 0.3754, 0.5859, 0.8879], ["O", 0.2202, 0.316, 0.5751], ["O", 0.9698, 0.3171, 0.9472], ["Al", 0.3869, 0.9458, 0.135], ["Al", 0.6811, 0.4664, 0.6577], ["Al", 0.6998, 0.1538, 0.764], ["O", 0.4126, 0.9776, 0.687], ["Er", 0.2092, 0.6282, 0.5256], ["O", 0.2288, 0.9261, 0.1763], ["O", 0.8243, 0.2417, 0.5222], ["O", 0.8303, 0.4893, 0.6196], ["O", 0.6299, 0.062, 0.1269], ["Al", 0.3738, 0.976, 0.8428], ["O", 0.7605, 0.7054, 0.5027], ["Al", 0.5313, 0.1707, 0.1789], ["Al", 0.4145, 0.8519, 0.391], ["Er", 0.103, 0.3002, 0.1044], ["O", 0.0156, 0.3236, 0.3912], ["O", 0.5079, 0.9525, 0.4696], ["O", 0.2239, 0.9836, 0.9013], ["O", 0.2681, 0.8001, 0.4017], ["O", 0.6786, 0.0024, 0.8369], ["Al", 0.0237, 0.47, 0.3178], ["Al", 0.0066, 0.6904, 0.8784], ["O", 0.1435, 0.747, 0.8243], ["Al", 0.695, 0.0642, 0.9857], ["O", 0.3298, 0.3099, 0.3438], ["Al", 0.9106, 0.9342, 0.0028], ["O", 0.9268, 0.1009, 0.3365], ["O", 0.3667, 0.8086, 0.8381], ["O", 0.4919, 0.7175, 0.3688], ["O", 0.1979, 0.5552, 0.713], ["Al", 0.549, 0.9779, 0.6192], ["O", 0.8541, 0.8023, 0.2256], ["O", 0.0487, 0.9194, 0.3601], ["O", 0.7543, 0.3158, 0.3125], ["Al", 0.7548, 0.8601, 0.5181], ["Al", 0.5957, 0.9969, 0.3368], ["O", 0.2278, 0.313, 0.9392], ["O", 0.64, 0.6568, 0.1808], ["Al", 0.3495, 0.3547, 0.4961], ["O", 0.2364, 0.4155, 0.159], ["O", 0.3634, 0.6912, 0.6307], ["O", 0.4763, 0.9231, 0.2616], ["O", 0.6333, 0.1084, 0.6271], ["Al", 0.9723, 0.7236, 0.1471], ["Al", 0.2917, 0.6761, 0.7777], ["Er", 0.7173, 0.8143, 0.8103], ["Al", 0.1617, 0.8289, 0.2917], ["Al", 0.0838, 0.071, 0.3956], ["Al", 0.6398, 0.3379, 0.9908], ["O", 0.8689, 0.162, 0.7482], ["O", 0.5647, 0.1504, 0.3328], ["O", 0.7058, 0.3213, 0.7134], ["Er", 0.6257, 0.2566, 0.4872], ["Al", 0.3025, 0.4669, 0.2953], ["O", 0.8593, 0.6192, 0.0957], ["O", 0.608, 0.5871, 0.7226], ["Al", 0.4498, 0.7881, 0.9664], ["O", 0.7664, 0.858, 0.0079], ["O", 0.8782, 0.9253, 0.5983], ["O", 0.7413, 0.943, 0.3786], ["O", 0.6608, 0.2056, 0.9134], ["O", 0.4401, 0.2474, 0.5577], ["Al", 0.9853, 0.0571, 0.6772], ["Er", 0.3017, 0.1281, 0.6228], ["O", 0.851, 0.0876, 0.9962], ["O", 0.1637, 0.5135, 0.3658], ["O", 0.9945, 0.7873, 0.003], ["Al", 0.2937, 0.163, 0.3003], ["O", 0.6417, 0.8532, 0.6318], ["O", 0.1001, 0.1269, 0.0127], ["Al", 0.074, 0.2885, 0.5356], ["Er", 0.1137, 0.4091, 0.8021], ["O", 0.0537, 0.1298, 0.545], ["O", 0.3475, 0.1402, 0.8185], ["O", 0.5323, 0.3064, 0.1044], ["O", 0.0962, 0.7055, 0.2297], ["O", 0.3664, 0.5058, 0.4593]]}, "structure_after_r2scan": {"lattice_angstrom": [[10.865, -0.533, 0.173], [-0.533, 11.419, -0.148], [0.173, -0.148, 11.189]], "sites_fractional": [["O", 0.4459, 0.9189, 0.0085], ["O", 0.0015, 0.479, 0.1295], ["O", 0.8964, 0.5604, 0.3402], ["O", 0.4017, 0.6844, 0.1027], ["Al", 0.2405, 0.1993, 0.9121], ["Al", 0.9403, 0.4499, 0.9827], ["Al", 0.5258, 0.5783, 0.8617], ["Al", 0.8608, 0.6154, 0.4848], ["O", 0.2315, 0.0858, 0.4302], ["Er", 0.7784, 0.4776, 0.1922], ["O", 0.967, 0.979, 0.8677], ["Al", 0.7505, 0.7378, 0.1191], ["Er", 0.5075, 0.6203, 0.5366], ["O", 0.0008, 0.693, 0.5347], ["Al", 0.9842, 0.1612, 0.8947], ["Al", 0.4889, 0.6445, 0.2234], ["Al", 0.1009, 0.8884, 0.8505], ["O", 0.8847, 0.7341, 0.7654], ["O", 0.0105, 0.5271, 0.8649], ["Al", 0.882, 0.2323, 0.3543], ["O", 0.4214, 0.5026, 0.2311], ["Al", 0.8808, 0.9315, 0.3204], ["O", 0.4093, 0.1331, 0.2087], ["Al", 0.1561, 0.022, 0.0955], ["O", 0.1477, 0.1284, 0.23], ["O", 0.7813, 0.4363, 0.0006], ["Al", 0.8475, 0.3555, 0.6061], ["Er", 0.3485, 0.4768, 0.0451], ["O", 0.0102, 0.9365, 0.1141], ["O", 0.5328, 0.4529, 0.9482], ["O", 0.5461, 0.4151, 0.5403], ["O", 0.9982, 0.3608, 0.6352], ["O", 0.1312, 0.1746, 0.7887], ["Al", 0.993, 0.8015, 0.6498], ["O", 0.0904, 0.9411, 0.6867], ["O", 0.5789, 0.7205, 0.9152], ["O", 0.3668, 0.5996, 0.8758], ["O", 0.2218, 0.3106, 0.5994], ["O", 0.9927, 0.3132, 0.9435], ["Al", 0.4279, 0.9841, 0.1499], ["Al", 0.6559, 0.4551, 0.6508], ["Al", 0.7128, 0.1526, 0.7709], ["O", 0.386, 0.9951, 0.7212], ["Er", 0.2005, 0.6293, 0.5179], ["O", 0.2553, 0.9359, 0.1843], ["O", 0.8046, 0.2669, 0.4845], ["O", 0.8029, 0.4974, 0.5811], ["O", 0.6059, 0.0698, 0.1194], ["Al", 0.3615, 0.975, 0.8841], ["O", 0.7319, 0.6973, 0.5003], ["Al", 0.568, 0.1915, 0.2063], ["Al", 0.4102, 0.8369, 0.3954], ["Er", 0.0527, 0.2851, 0.1476], ["O", 0.0462, 0.2646, 0.3854], ["O", 0.4913, 0.9486, 0.4876], ["O", 0.2046, 0.9641, 0.9451], ["O", 0.253, 0.8003, 0.4031], ["O", 0.6824, 0.0115, 0.8546], ["Al", 0.0412, 0.5714, 0.2573], ["Al", 0.9984, 0.6723, 0.8457], ["O", 0.1208, 0.7479, 0.754], ["Al", 0.6931, 0.0934, 0.9905], ["O", 0.3342, 0.3076, 0.368], ["Al", 0.8979, 0.965, 0.0124], ["O", 0.9076, 0.0848, 0.3238], ["O", 0.3405, 0.8091, 0.8496], ["O", 0.4819, 0.7078, 0.371], ["O", 0.2067, 0.5546, 0.6939], ["Al", 0.5208, 0.9647, 0.6443], ["O", 0.8461, 0.8139, 0.2259], ["O", 0.038, 0.9236, 0.3636], ["O", 0.8587, 0.3089, 0.23], ["Al", 0.7362, 0.8454, 0.5424], ["Al", 0.5991, 0.9909, 0.3656], ["O", 0.2612, 0.3533, 0.9153], ["O", 0.6436, 0.6349, 0.1822], ["Al", 0.3685, 0.3512, 0.5209], ["O", 0.2243, 0.3805, 0.1736], ["O", 0.3664, 0.7151, 0.6131], ["O", 0.4906, 0.9131, 0.2702], ["O", 0.631, 0.0915, 0.6455], ["Al", 0.9823, 0.7702, 0.1123], ["Al", 0.2885, 0.6849, 0.7588], ["Er", 0.7226, 0.8303, 0.8233], ["Al", 0.1613, 0.8494, 0.2935], ["Al", 0.0705, 0.0849, 0.3829], ["Al", 0.6384, 0.3545, 0.9897], ["O", 0.8795, 0.1473, 0.7569], ["O", 0.6141, 0.1441, 0.3485], ["O", 0.7092, 0.319, 0.6957], ["Er", 0.6016, 0.2257, 0.5258], ["Al", 0.2899, 0.445, 0.3128], ["O", 0.8691, 0.6475, 0.0807], ["O", 0.5901, 0.5695, 0.7192], ["Al", 0.4273, 0.7628, 0.9691], ["O", 0.7741, 0.8549, 0.0142], ["O", 0.8716, 0.9056, 0.6173], ["O", 0.7335, 0.9282, 0.409], ["O", 0.6657, 0.2227, 0.9118], ["O", 0.4154, 0.2134, 0.5725], ["Al", 0.9651, 0.0377, 0.6786], ["Er", 0.2537, 0.1026, 0.6273], ["O", 0.856, 0.1089, 0.016], ["O", 0.1589, 0.5322, 0.3467], ["O", 0.0378, 0.7747, 0.9598], ["Al", 0.2892, 0.1689, 0.3064], ["O", 0.6174, 0.8478, 0.6535], ["O", 0.112, 0.15, 0.0142], ["Al", 0.0784, 0.273, 0.5378], ["Er", 0.138, 0.3984, 0.7772], ["O", 0.0353, 0.118, 0.5537], ["O", 0.3723, 0.1303, 0.9204], ["O", 0.6117, 0.3275, 0.1457], ["O", 0.0843, 0.7229, 0.2179], ["O", 0.3452, 0.5014, 0.476]]}, "run_times": ["r²SCAN and HSE06 on the channel's crystal in our DFT code (8 atoms): 26 s on 16 vCPUs (Intel Xeon).", "melt and quench of the insulator on the channel with PET-MAD, 10 runs (229 atoms): 986 to 1,434 s each on 16 vCPUs (AMD EPYC).", "r²SCAN relaxation of the stack in our DFT code, 10 runs (229 atoms): 98 to 187 s each on 16 vCPUs (AMD EPYC, Intel Xeon).", "melt, quench and vibrations of the glass with PET-MAD, on its energy's gradient, 6 runs (115 atoms): 2,101 to 4,535 s each on 4 vCPUs (AMD EPYC, Intel Xeon).", "r²SCAN relaxation of the glass in our DFT code, 6 runs (115 atoms): 203 to 601 s each on 16 vCPUs (AMD EPYC, Intel Xeon).", "levels of the glass in our DFT code, once with HSE06 and twice with dielectric-dependent PBE0, 6 runs (115 atoms): 159 to 315 s each on 16 vCPUs (AMD EPYC, Intel Xeon)."]}